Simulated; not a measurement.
{"formula": "Sr7Ge6", "space_group": "Pnma", "property": "electric field gradients and quadrupole couplings", "method": {"name": "r²SCAN", "program": "dft", "known_error": "In our tests on 74 crystals, none a known magnet or with a U, 83 quadrupole couplings lay typically 10% from the measured ones, but small ones can be far off, and in four salts with nearly degenerate d orbitals Fe's Mössbauer splittings were mostly 1.6 to 3 times too large."}, "notes": ["The gradients are for atoms at rest. Vzz is the tensor's principal value of largest size. A coupling is the size of eQVzz/h, for the isotope's tabulated quadrupole moment Q (Stone, IAEA, INDC(NDS)-0833, 2021). A site's number counts its element's sites in the structure's order.", "The gradients are those of the magnetic state, whose order, uneven filling of the orbitals or slight distortion can give a site a gradient or an asymmetry that the structure's symmetry forbids. Where it makes a site's atoms differ, the largest is given. An NQR line leaves out the hyperfine field of that order, which would split it."], "caution": "Some of these results are doubtful; see the notes after them.", "structure": {"cell": {"a": 7.814, "b": 23.645, "c": 8.552}, "sites": [["Sr", "4c", 0.1999, 0.25, 0.0238], ["Sr", "8d", 0.0312, 0.1618, 0.6791], ["Sr", "8d", 0.1293, 0.6421, 0.8159], ["Sr", "8d", 0.1636, 0.5174, 0.1797], ["Ge", "4c", 0.0989, 0.25, 0.3828], ["Ge", "4c", 0.3226, 0.25, 0.5961], ["Ge", "8d", 0.0054, 0.5519, 0.5365], ["Ge", "8d", 0.2011, 0.0964, 0.9722]], "relaxed_in": "r²SCAN", "starting_structure": "a calculated one from the Materials Project"}, "values": {"sites": {"Sr1": {"Vzz_1e21_V_per_m2": -4.21, "asymmetry": 0.05, "isotope": "87Sr", "quadrupole_coupling_size_MHz": 31.1, "highest_NQR_line_MHz": 5.18}, "Sr2": {"Vzz_1e21_V_per_m2": -2.81, "asymmetry": 0.36, "isotope": "87Sr", "quadrupole_coupling_size_MHz": 20.7, "highest_NQR_line_MHz": 3.41}, "Sr3": {"Vzz_1e21_V_per_m2": 4.79, "asymmetry": 0.19, "isotope": "87Sr", "quadrupole_coupling_size_MHz": 35.3, "highest_NQR_line_MHz": 5.87}, "Sr4": {"Vzz_1e21_V_per_m2": 5.56, "asymmetry": 0.4, "isotope": "87Sr", "quadrupole_coupling_size_MHz": 41.0, "highest_NQR_line_MHz": 6.74}, "Ge1": {"Vzz_1e21_V_per_m2": 7.76, "asymmetry": 0.67, "Vzz_axis": "towards a neighbouring Ge", "isotope": "73Ge", "quadrupole_coupling_size_MHz": 36.8, "highest_NQR_line_MHz": 5.9}, "Ge2": {"Vzz_1e21_V_per_m2": -6.19, "asymmetry": 0.79, "Vzz_axis": "along b", "isotope": "73Ge", "quadrupole_coupling_size_MHz": 29.3, "highest_NQR_line_MHz": 4.63}, "Ge3": {"Vzz_1e21_V_per_m2": 5.09, "asymmetry": 0.87, "Vzz_axis": "at 37° to its shortest bond (to Ge)", "isotope": "73Ge", "quadrupole_coupling_size_MHz": 24.1, "highest_NQR_line_MHz": 3.76}, "Ge4": {"Vzz_1e21_V_per_m2": 9.83, "asymmetry": 0.17, "Vzz_axis": "towards a neighbouring Ge", "isotope": "73Ge", "quadrupole_coupling_size_MHz": 46.6, "highest_NQR_line_MHz": 7.74}}}, "ground_state": {"method": "r²SCAN", "program": "dft", "energy_above_hull_meV_per_atom": 9, "magnetic_order": "ferromagnetic", "kind_of_order_is_decided_in_this_method": false}, "notes_on_the_results": {"notes": ["By Löwdin's projections, Ge1's p orbital along the axis of Vzz holds 0.87 electrons, and the two across it 1.12 each on average; Ge2's p orbital along the axis of Vzz holds 1.18 electrons, and the two across it 0.98 each on average; Ge4's p orbital along the axis of Vzz holds 0.86 electrons, and the two across it 1.15 each on average. These counts move charge from anions to cations, so they compare only between sites with like neighbours, and to about 0.03 electron. In our tests such counts followed large changes of a gradient, but not always those of about 10%.", "At Sr1, Sr2, Sr3 and Sr4, a coarser mesh of k-points may change the gradient by up to a quarter, or by 0.04 × 10²¹ V/m² where it is small.", "Where the asymmetry is near 1, Vzz's sign and axis say little.", "The remaining notes are on the crystal's structure and ground state.", "The magnetic order is undecided, since a rougher run with opposed spins, which are slight within the atomic spheres, ended near or below parallel spins and wasn't followed up. DFT often gives a metal weak moments that the real one lacks, so this one's may not be real."]}, "run_times": {"this_property": ["r²SCAN single point with electric field gradients, 2 runs (52 atoms, spin-polarised): 6.0 min (40 k-points) and 9.5 min (72 k-points) on 16 vCPUs (AMD EPYC).", "r²SCAN single point (52 atoms, 72 k-points, spin-polarised): 12 min on 16 vCPUs (AMD EPYC).", "Together these used 7.3 vCPU-hours."]}}